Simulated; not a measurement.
{"formula": "CaWO4", "space_group": "I4_1/a", "property": "the elastic constants, and the bulk, shear and Young's moduli", "method": {"name": "small strains, starting from the crystal as relaxed in PBEsol", "program": "our DFT code", "run_in": "PBEsol", "as_run": ["Our DFT code strained the relaxed crystal, in PBEsol."], "in_general": "The cell is strained slightly along each independent direction, its atoms are relaxed, and the elastic constants are read from the stresses, in the ground state's own method and magnetic order. The moduli are Hill's means for a dense polycrystal at 0 K. They say how a perfect crystal gives at first, and nothing of when it yields or breaks. Our DFT code, VASP or ABINIT gives the forces and stresses, and our own scripts fit the constants to them. Outside our DFT code they also relax the atoms, and they correct VASP's stress for its cutoff."}, "notes": ["Our DFT code strained the relaxed crystal, in PBEsol."], "structure": {"origin_choice": 2, "cell": {"a": 5.223, "c": 11.254}, "sites": [["Ca", "4a", 0, 0.25, 0.125], ["W", "4b", 0, 0.25, 0.625], ["O", "16f", 0.1559, 0.0084, 0.712]], "relaxed_in": "PBEsol", "starting_structure": "a measured one from the Crystallography Open Database"}, "values": {"bulk_modulus_in_GPa": 82, "shear_modulus_in_GPa": 32, "Young's_modulus_in_GPa": 86}, "notes_on_the_results": {"notes": ["Elastic constants in GPa (atoms relaxed under strains of about 1%, x along a and y in the plane of a and b): C₁₁ = 145, C₁₂ = 67.4, C₁₃ = 46.5, C₃₃ = 129, C₄₄ = 29.2, C₆₆ = 34.5, C₁₆ = −21.3.", "A polycrystal, by Hill's mean: bulk modulus 81.6 GPa, shear modulus 32.3 GPa, Young's modulus 85.6 GPa, Poisson's ratio 0.33."]}, "run_times": {"this_calculation": ["Our DFT code, PBEsol relaxation in a fixed cell for the elastic constants, 3 runs (12 atoms, 128 k-points): from 7 s (2 steps) to 33 s (6 steps) on 4 vCPUs (Intel Xeon), summing to 73 s.", "Our DFT code, PBEsol relaxation in a fixed cell for the elastic constants, 2 runs (12 atoms, 128 k-points, 6 steps): 18 s each on 16 vCPUs (Intel Xeon).", "Together these used 14 vCPU-minutes."]}}